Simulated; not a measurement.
{"formula": "MgZnSe2", "space_group": "Pmn2_1", "property": "point defect", "of": {"defect": "Se vacancy", "site": ["Se", "2a", 0, 0.3832, 0.264]}, "method": {"name": "HSE06 supercell at one k-point, with the atoms held where r²SCAN+rVV10 left them after a search in PBEsol, and corrected for its size", "program": "VASP 6.6.1, with our DFT code for the band gap and the permittivities, and pydefect 0.10.1 for the correction", "known_error": "Seven anion vacancies' levels were 0.5 eV from measured ones on average."}, "notes": ["Charges from +2 to −2 were calculated, in a supercell of 48 atoms whose images lie 10.0 Å apart. There, at one mean-value k-point, away from Γ, VASP relaxed 14 defect structures with PBEsol, and then, with r²SCAN+rVV10, the best at each charge that the defect held. A relaxation stops, often at its first step in the second functional, once it is predicted to gain under 4 meV more in the first or 8 meV in the second, and that gain is counted. One that runs out of steps may have up to 50 meV left. The size correction (after Kumagai and Oba) uses a static permittivity of 7.8 to 8.0 by axis. Of two sites it is on the one that is lowest at a charge of +2, by 0.24 eV in PBEsol. Its other charges were started only there, and on another site its levels may differ.", "Only the nearest neighbours are listed, so longer bonds may be left out.", "The remaining notes are on the crystal's structure and ground state.", "The gap in r²SCAN+rVV10 is typically 20 to 30% too narrow, by our tests."], "caution": "Some of these results are doubtful; see the notes after them.", "structure": {"cell": {"a": 4.08, "b": 8.203, "c": 5.783}, "sites": [["Mg", "2a", 0, 0.1315, 0], ["Zn", "2a", 0, 0.6188, 0.004], ["Se", "2a", 0, 0.3832, 0.264], ["Se", "2a", 0, 0.8679, 0.2374]], "relaxed_in": "r²SCAN+rVV10", "starting_structure": "a calculated one from the Alexandria database"}, "values": {"host_band_gap_eV": 2.98, "stable_charges": [2, 0, -2], "further_charges_may_be_stable": true, "transition_levels": [{"charges": "+2/0", "above_valence_band_eV": 1.69, "below_conduction_band_eV": 1.29}, {"charges": "0/-2", "above_valence_band_eV": 2.87, "below_conduction_band_eV": 0.11}]}, "ground_state": {"method": "r²SCAN+rVV10", "program": "our DFT code", "energy_above_hull_meV_per_atom": 25, "magnetic_order": "none"}, "notes_on_the_results": {"notes": ["VASP then ran HSE06 on five of the defect's structures and on the perfect cell, with the atoms held. Those are the states that were stable in r²SCAN or might become so, and the hybrid hasn't tested any other charge. The valence-band top is the perfect cell's highest level, moved by r²SCAN's step from its k-point to the true top, and the gap of 3.0 eV is HSE06's by our DFT code.", "As the Fermi level rises through the gap, the defect's charge goes from +2 to 0, then −2. (+2/0) lies 1.69 eV above the valence-band top and 1.29 eV below the conduction-band bottom. It takes more than one electron at once (negative U), and there the charge +1 lies 0.33 eV higher. (0/−2) lies 2.87 eV above the valence-band top and 0.11 eV below the conduction-band bottom. It takes more than one electron at once, but there the charge −1 lies 0.02 eV higher, so near that a negative U isn't shown.", "Counting from the valence-band top, the study from r²SCAN+rVV10's energies, in the same gap, has (+2/0) at 1.55 eV; (0/−2) at 2.76 eV.", "At a charge of +2, its 3 nearest Zn (at first 2.46 Å away) move about 0.6 Å outwards, and its nearest Mg (at first 2.57 Å away) moves about 0.5 Å outwards. At a charge of 0, its 3 nearest Zn (at first 2.46 Å away) move by up to 0.6 Å outwards and 0.7 Å inwards, and its nearest Mg (at first 2.57 Å away) moves about 0.3 Å inwards. At a charge of −2, one Zn atom nearby moves 1.1 Å towards the site, and then has 1 Zn at 2.43 Å and 2 Se at 2.58 to 2.65 Å, while 2 other Zn atoms move 0.5 to 0.9 Å.", "That near the conduction-band bottom, and at so high a charge, (0/−2) may not lie in the gap at all, given the error of the correction for the cell's size.", "HSE06 often makes so wide a gap too narrow, by a few tenths of an eV or, in the widest, by over 2 eV, so levels may lie further from one edge or both than is given, and one just inside the true gap may be missed.", "Another form of this crystal is 1 meV per atom lower, so this one may be unstable to a distortion that this supercell can't hold."]}, "run_times": {"this_property": ["Our DFT code, r²SCAN single point, 2 runs (8 atoms): 10 s (48 k-points) and 13 s (210 k-points) on 4 vCPUs.", "Our DFT code, r²SCAN single point with band energies, 3 runs (8 atoms): from 6 s (48 k-points, bands at 4 k-points) to 13 s (48 k-points, bands at 87 k-points) on 4 vCPUs (AMD EPYC), summing to 26 s.", "Our DFT code, HSE06 single point (8 atoms, 64 k-points): 44 s on 16 vCPUs (Intel Xeon).", "Our DFT code, r²SCAN DFPT Γ-point phonons, permittivity and Born charges with their ground state (8 atoms, 80 k-points, 350-point k-mesh for the density and further k-points of its own for the field's response): 2.2 min on 4 vCPUs (AMD EPYC 9R45).", "pydefect, finite-size charge corrections, 19 runs: 2 to 3 s each on 4 vCPUs, summing to 44 s.", "Its runs, timed or not, include those on the perfect crystal, and the semilocal search for the defect's structures."]}}